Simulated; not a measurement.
{"formula": "Na6BaI8", "space_group": "Fm-3m", "property": "spin–orbit splittings at the band edges", "method": {"name": "r²SCAN with spin–orbit coupling", "program": "dft", "known_error": "In our tests on 11 semiconductors with no atom heavier than tellurium, r²SCAN's split-off energies were typically 5% under the measured ones (in Carrier and Wei, arXiv:cond-mat/0403409), while its gaps are usually too narrow, and its spin splittings have had only one test against measurement (Sakano et al., arXiv:1205.3005)."}, "notes": ["The bands, and so the gap, were made self-consistent with spin–orbit coupling, with no atom moved.", "The crystal has an inversion, which with time reversal keeps every level twofold, so no band's spins are split.", "The remaining notes are on the crystal's structure and ground state.", "The gap of a halide in r²SCAN+rVV10 is typically 25 to 35% too narrow, by our tests.", "With spin–orbit coupling a gap in r²SCAN+rVV10 is usually too narrow, so it needn't be nearer the real one than the gap without."], "caution": "Some of these results are doubtful; see the notes after them.", "structure": {"cell": {"a": 12.936}, "sites": [["Na", "24d", 0, 0.25, 0.25], ["Ba", "4a", 0, 0, 0], ["I", "8c", 0.25, 0.25, 0.25], ["I", "24e", 0.2614, 0, 0]], "relaxed_in": "r²SCAN+rVV10", "starting_structure": "a calculated one from the Alexandria database"}, "values": {"r²SCAN_gap_without_the_coupling_eV": 4.38, "r²SCAN_gap_with_the_coupling_eV": 4.06, "valence_top_at": "Γ", "conduction_bottom_at": "Γ", "valence_spin_splitting_meV": 0, "valence_spin_splitting_coefficient_α_eV_Å": 0, "conduction_spin_splitting_meV": 0, "conduction_spin_splitting_coefficient_α_eV_Å": 0}, "ground_state": {"method": "r²SCAN+rVV10", "program": "dft", "energy_above_hull_meV_per_atom": 37, "magnetic_order": "none"}, "notes_on_the_results": {"notes": ["Without the coupling, the valence edge at Γ is a threefold level. With it, the second pair of levels there lies under 1 meV lower than the first, and the third 384 meV lower. The closest fit to one threefold level has a split-off energy of 384 meV. That doesn't count as a value, since without the coupling another level lies 339 meV lower, and the coupling here may be strong enough to mingle the two.", "Without the coupling, the conduction edge isn't a threefold level that lies clear of the other bands, so it gets no split-off energy."]}, "run_times": {"this_property": ["r²SCAN single point, 2 runs (15 atoms): 6 s (16 k-points) and 11 s (4×4×4 k-mesh) on 4 vCPUs (Intel Xeon).", "r²SCAN single point with band energies, 2 runs (15 atoms, 16 k-points): 7 s (bands at 2 k-points) and 17 s (bands at 22 k-points) on 4 vCPUs (Intel Xeon).", "r²SCAN+SOC single point with band energies (15 atoms, 16 k-points, with a search for the band edges over many further k-points): 19 s on 16 vCPUs (Intel Xeon).", "Together these used 7.8 vCPU-minutes."]}}